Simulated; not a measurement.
{"formula": "AuInF6", "space_group": "P4_12_12", "property": "band gap", "method": {"name": "HSE06, without phonons or spin–orbit coupling, but for the values that name the coupling", "program": "dft", "known_error": "In our one test on a compound with trivalent Cu, Ag or Au, the mixed-valent AgO, HSE06's gap was a few tenths of an eV narrower than the measured one, though it often overstates other metals' gaps between d levels."}, "notes": ["If this gap lies between the filled and the empty d levels of Au, excitations within that shell can absorb light far below it.", "HSE06's band edges were sought on its k-mesh, at points where the ground state's bands lie at or near their edges, and where its own levels pointed to a narrower gap. So a place that symmetry doesn't fix is usually taken from those bands, and is only rough.", "The change that spin–orbit coupling makes to the gap is from HSE06 made self-consistent with it.", "HSE06's band edges weren't searched for again with the coupling, so its gap with that may really be narrower.", "Coordinates of k are in the reciprocal axes of the conventional cell."], "caution": "The crystal's structure or ground state is in some doubt; see the notes after the results.", "structure": {"cell": {"a": 5.661, "c": 27.334}, "sites": [["Au", "8b", 0.0082, 0.1693, 0.1175], ["In", "8b", 0.1647, 0.6706, 0.4839], ["F", "4a", 0.149, 0.149, 0], ["F", "4a", 0.5783, 0.5783, 0], ["F", "8b", 0.0069, 0.5653, 0.6625], ["F", "8b", 0.0215, 0.1769, 0.8297], ["F", "8b", 0.0346, 0.8935, 0.0763], ["F", "8b", 0.0547, 0.6172, 0.9991], ["F", "8b", 0.1622, 0.3304, 0.3178]], "relaxed_in": "r²SCAN", "starting_structure": "a guess, made by putting other elements into another crystal's structure, and relaxing or resizing it with learned potentials"}, "values": {"band_gap_eV": 4.65, "gap_type": "indirect", "valence_top_at": "M", "conduction_bottom_at": "near k = (0.43, 0, 0)", "least_direct_gap_eV": 4.69, "least_direct_gap_at": "near k = (0.38, 0.38, 0)", "band_gap_with_spin_orbit_eV": 4.52, "gap_type_with_spin_orbit": "indirect, but nearly direct", "least_direct_gap_with_spin_orbit_eV": 4.55}, "ground_state": {"method": "r²SCAN", "program": "dft", "energy_above_hull_meV_per_atom": 0, "band_gap_eV": 3.0, "band_gap_with_spin_orbit_eV": 2.83, "magnetic_order": "none"}, "notes_on_the_results": {"notes": ["In hindsight, the test on AgO probably shows no error of HSE06's.", "The remaining notes are on the crystal's structure and ground state.", "The ground state's band edges weren't searched for again with spin–orbit coupling, so its gap with that may be too wide."]}, "run_times": {"this_property": ["HSE06 single point with band energies, 2 runs (64 atoms, 9 k-points): 42 s (bands at 3 k-points) and 58 s (bands at 7 k-points) on 32 vCPUs (AMD EPYC).", "HSE06+SOC single point with band energies (64 atoms, 9 k-points, bands at 3 k-points): 10 min on 32 vCPUs (AMD EPYC).", "Together these used 6.3 vCPU-hours."]}}